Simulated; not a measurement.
{"formula": "C7H7Cl2N", "space_group": "P2_1/c", "property": "orbital make-up of the electronic states", "method": {"name": "r²SCAN+rVV10, with Löwdin's projections of the states", "program": "our DFT code", "known_error": "In our tests on 61 crystals, our DFT code and VASP agreed within 0.05 eV on a centre and 1 point on a share nine times in ten, but another choice of orbitals often changes a share by 10 to 60% of itself, and typically moves a centre by 0.1 eV, or by 0.3 for an early metal's d and 0.7 for a metal's p."}, "notes": ["Our DFT code projects the states on free atoms' orbitals, made orthogonal by Löwdin's method, and our own script averages over energy, so counts and shares are approximate.", "A shell's centre is the mean energy of the middle 80% of its filled states, over all its element's atoms, and its marks are the means around their 10% and 90% points. Its count includes its share of the bonds, so a formally empty shell has one too.", "Energies are from the valence-band top, and states are counted down to −12 eV. A shell may have gaps between its marks, so its centre is a mean and needn't be a level. Weight in a distant band can pull a mark far out, and the centre too.", "The shares of the highest filled and the lowest empty state are means over any states that are degenerate with them. Those within 0.3 eV can differ, since a flatter band nearby can outweigh that state.", "The rest of the states lies in shells that aren't named, such as most elements' outer s, or in no orbital, as between the atoms.", "The remaining notes are on the crystal's structure and ground state.", "In a crystal of molecules, the gap in r²SCAN+rVV10 was typically 35 to 45% narrower than by G₀W₀ in our tests."], "caution": "Some of these results are doubtful; see the notes after them.", "structure": {"cell": {"a": 8.92, "b": 11.989, "c": 7.368, "beta": 113.42}, "sites": [["C", "4e", 0.0498, 0.1231, 0.362], ["C", "4e", 0.0687, 0.6983, 0.6323], ["C", "4e", 0.0798, 0.6856, 0.1345], ["C", "4e", 0.1862, 0.1786, 0.3618], ["C", "4e", 0.1868, 0.2052, 0.8637], ["C", "4e", 0.2065, 0.6281, 0.6306], ["C", "4e", 0.3319, 0.1425, 0.8657], ["H", "4e", 0.0439, 0.0327, 0.3562], ["H", "4e", 0.1644, 0.5469, 0.5633], ["H", "4e", 0.1885, 0.6462, 0.1327], ["H", "4e", 0.2775, 0.6703, 0.5605], ["H", "4e", 0.2902, 0.1331, 0.3592], ["H", "4e", 0.2993, 0.06, 0.8004], ["H", "4e", 0.4003, 0.1888, 0.7969], ["N", "4e", 0.062, 0.1443, 0.8664], ["Cl", "4e", 0.3499, 0.6004, 0.8832], ["Cl", "4e", 0.4732, 0.1188, 0.1203]], "relaxed_in": "r²SCAN+rVV10", "starting_structure": "a measured one from the Crystallography Open Database"}, "values": {"filled_shells": {"C 2p": {"electrons_per_atom": 2.8, "centre_eV": -4.58, "lower_mark_eV": -9.0, "upper_mark_eV": -0.7}, "H 1s": {"electrons_per_atom": 0.7, "centre_eV": -5.44, "lower_mark_eV": -10.3, "upper_mark_eV": -2.2}, "N 2p": {"electrons_per_atom": 3.6, "centre_eV": -2.9, "lower_mark_eV": -8.8, "upper_mark_eV": -0.2}, "Cl 3p": {"electrons_per_atom": 5.2, "centre_eV": -2.04, "lower_mark_eV": -5.1, "upper_mark_eV": -0.7}}, "shares_within_0.3_eV_of_the_valence_band_top_percent": {"C 2p": 42, "N 2p": 32, "Cl 3p": 16, "H 1s": 3, "the rest": 8}, "shares_within_0.3_eV_of_the_conduction_band_bottom_percent": {"C 2p": 61, "N 2p": 19, "Cl 3p": 10, "H 1s": 1, "the rest": 9}, "shares_of_the_highest_filled_state_percent": {"N 2p": 49, "C 2p": 26, "Cl 3p": 10, "H 1s": 4, "the rest": 12}, "shares_of_the_lowest_empty_state_percent": {"C 2p": 60, "Cl 3p": 16, "N 2p": 11, "the rest": 13}}, "ground_state": {"method": "r²SCAN+rVV10", "program": "our DFT code", "energy_above_hull_meV_per_atom": 250, "magnetic_order": "none"}, "notes_on_the_results": {"notes": ["What a shell has below the lowest energy that is counted, as in the 2s bands of N, O and F, is left out, so its count can be short. That limit may run through a band here, so the marks and centres of H 1s may depend on it."]}, "run_times": {"this_property": ["Our DFT code, r²SCAN+rVV10 single point with density of states (68 atoms, 36 k-points, 280-point k-mesh for the density of states): 74 s on 16 vCPUs (AMD EPYC)."]}}